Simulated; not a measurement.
{"material": "amorphous Si₂₀S₅₃Te₂₇", "nominal_atomic_percent": {"S": 53.0, "Si": 20.0, "Te": 27.0}, "how_its_cells_were_made": "A learned potential (a NEP) cooled 6 melts of about 100 atoms (starting temperature 1200 K) at 0.7 K/ps, under 0.3 GPa, and another, PET-MAD, annealed them. VASP, in r²SCAN+rVV10 without spin, then relaxed each glass's atoms and volume at 0 K. The melts were cooled under a load, which was chosen to bring six trial glasses near their measured densities. So fast a quench leaves more disorder than a real glass has, and the composition may really crystallise or unmix.", "cell": "Number 6 of 6. One cell's values scatter about the glass's.", "atoms_in_the_cell": {"S": 53, "Si": 20, "Te": 27}, "structure": {"method": "A learned potential's quench, last relaxed in r²SCAN+rVV10 by our DFT code.", "cubic_cell_side_angstrom": 14.491, "positions_angstrom": {"S": [[5.81, 2.68, 11.65], [4.79, 9.96, 9.24], [11.77, 11.58, 0.07], [14.06, 7.86, 5.69], [1.2, 5.22, 12.46], [6.04, 14.15, 13.58], [10.57, 5.57, 12.66], [13.16, 13.82, 2.49], [11.93, 7.91, 0.31], [7.08, 12.54, 10.46], [10.42, 9.66, 2.56], [14.0, 10.29, 2.03], [7.16, 10.63, 1.24], [11.89, 5.88, 7.55], [11.84, 0.06, 13.2], [3.53, 3.43, 4.52], [7.1, 2.31, 0.59], [2.65, 4.41, 1.22], [0.66, 6.58, 8.88], [12.47, 5.06, 13.2], [6.52, 3.22, 6.53], [5.11, 9.75, 12.98], [5.0, 6.03, 6.35], [8.84, 1.35, 12.21], [9.43, 2.17, 4.91], [8.93, 11.68, 10.5], [0.82, 1.19, 5.46], [9.12, 13.92, 0.8], [1.66, 7.39, 0.35], [1.33, 12.23, 4.25], [3.51, 12.6, 11.93], [14.11, 5.66, 2.74], [3.83, 0.03, 5.32], [1.5, 10.12, 12.89], [2.41, 6.89, 3.83], [12.8, 3.23, 12.23], [10.7, 12.78, 5.61], [8.41, 7.4, 0.57], [3.95, 5.23, 9.93], [14.37, 2.06, 0.48], [5.12, 8.12, 1.63], [6.98, 5.03, 3.48], [4.63, 5.89, 13.33], [7.77, 8.42, 3.89], [0.55, 13.07, 14.45], [10.78, 2.54, 0.55], [3.3, 2.76, 7.67], [6.1, 13.93, 2.58], [10.44, 6.15, 3.04], [3.65, 11.37, 0.9], [8.68, 6.04, 6.06], [2.17, 0.52, 2.32], [0.43, 4.76, 6.06]], "Si": [[2.81, 1.86, 5.77], [6.83, 5.11, 5.63], [8.53, 6.41, 3.96], [0.29, 0.17, 1.37], [3.38, 10.97, 13.31], [12.07, 9.82, 1.23], [13.52, 12.18, 1.14], [7.18, 8.58, 1.86], [0.5, 6.3, 4.59], [6.87, 1.58, 13.05], [4.51, 3.95, 6.34], [9.97, 0.86, 13.95], [1.59, 6.08, 2.04], [1.96, 14.2, 4.31], [13.9, 6.28, 7.2], [10.25, 7.75, 1.62], [12.49, 1.95, 13.93], [7.11, 0.19, 0.88], [5.23, 9.99, 0.61], [2.65, 5.68, 14.0]], "Te": [[12.12, 10.27, 8.77], [11.8, 1.92, 5.26], [4.0, 7.14, 11.34], [8.14, 0.3, 5.79], [12.33, 11.08, 5.36], [12.09, 2.37, 7.93], [9.31, 4.29, 9.37], [1.37, 11.82, 11.01], [12.48, 10.97, 11.41], [1.9, 11.22, 6.54], [7.37, 5.57, 10.8], [7.62, 7.8, 9.19], [13.99, 8.44, 10.23], [7.88, 12.89, 3.9], [2.33, 9.73, 9.19], [9.9, 12.44, 8.12], [2.03, 3.81, 10.69], [5.83, 11.99, 8.44], [0.55, 0.76, 11.09], [10.71, 8.92, 6.18], [1.83, 14.04, 8.94], [8.4, 10.25, 6.9], [11.33, 6.01, 10.22], [12.06, 14.4, 9.22], [3.35, 1.63, 11.81], [14.13, 12.67, 7.73], [9.88, 8.7, 10.43]]}}, "density": {"method": "The volume that VASP's r²SCAN+rVV10 gave after the learned potential's quench.", "known_error": "It was about 4% under the measured density in 32 chalcogenide glasses and films.", "g_per_cm3": 3.11}, "thermal_conductivity": {"method": "Calculated by the harmonic theory of Allen and Feldman, in r²SCAN+rVV10 without spin, by our plane-wave PAW DFT code. That relaxed the cell's atoms again at its volume, to 0.003 eV/Å, and found its force constants by perturbation theory, at 300 eV and Γ. They were interpolated to 4×4×4 wavevectors. The long-ranged forces of the Born charges are left out in this cell, and the levels there are smeared by 0.05 eV. A mode's diffusivity sums its couplings to the others by the heat flux, and we gave that sum's delta function a Gaussian's standard deviation of 0.56 meV, which is four spacings of the lower half of the modes. The modes have Bose–Einstein statistics, and the structure is frozen at every temperature. Anharmonicity, the long free paths of sound waves, any electrons' heat and a film's interfaces are left out.", "known_error": "It usually reads low, and it failed its check on changes. For about 35 chalcogenide glasses and films at room temperature, it gave a median of about 0.75 of the measured value, and 0.6 to 1.15 for eight in ten. Most bulk selenides read about 0.7, as did Ge₂Sb₂Te₅, the best-measured film, while one laboratory's films and two Te-rich glasses mostly read high. It followed the changes among bulk Ge–Ga–Se glasses, but among like tellurides it did worse than assuming none. Other temperatures are unchecked, and many such glasses soften or crystallise below 600 K.", "at_300_k_w_per_m_k": 0.154, "along_x_y_and_z_at_300_k_w_per_m_k": [0.172, 0.155, 0.135], "by_temperature_w_per_m_k": {"100 K": 0.127, "150 K": 0.14, "200 K": 0.147, "250 K": 0.151, "300 K": 0.154, "400 K": 0.158, "500 K": 0.16, "600 K": 0.161}, "notes_on_the_results": {"cautions": ["Its response to a field was very uneven, or off by over 10% by the program's estimate, so it was run again without the field."]}}, "run_times": ["r²SCAN+rVV10 relaxation, perturbation theory with a field and Allen–Feldman sums in our DFT code (100 atoms): 663 s on 16 vCPUs (AMD EPYC).", "r²SCAN+rVV10 relaxation, perturbation theory and Allen–Feldman sums in our DFT code (100 atoms): 544 s on 16 vCPUs (AMD EPYC)."]}